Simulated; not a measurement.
{"formula": "K2CN2", "space_group": "C2/m", "property": "effective masses", "method": {"name": "r²SCAN without spin–orbit coupling or phonons, as the bare bands' conductivity masses, averaged over each edge's carriers at 300 K", "program": "The DFT code and BoltzTraP2 26.3.1", "known_error": "We have no test on bands as narrow as its holes', whose masses depend strongly on the functional, and whose real carriers often hop as small polarons, while in our tests the electrons' masses of 12 semiconductors were 8% off HSE06's."}, "notes": ["A carrier's mass is the harmonic mean over directions.", "The distance to the next band is the least at one k-point, among the states within 0.1 eV of the edge.", "Values are capped at 50 mₑ. A heavier mass is only rough, and the interpolation's noise can make it far too light.", "The remaining notes are on the crystal's structure and ground state.", "The gap in r²SCAN is typically 20 to 30% too narrow, by our tests."], "caution": "The crystal's structure or ground state is in some doubt; see the notes after the results.", "structure": {"cell": {"a": 5.784, "b": 5.686, "c": 5.74, "beta": 108.41}, "sites": [["K", "4i", 0.3239, 0, 0.7127], ["C", "2a", 0, 0, 0], ["N", "4i", 0.1606, 0, 0.2021]], "relaxed_in": "r²SCAN", "starting_structure": "a calculated one from the Materials Project"}, "values": {"electron_mass_mₑ": 0.71, "electron_masses_by_direction_mₑ": {"at 35° from the normal to the ab plane": 0.61, "along b": 0.76, "at 35° from a": 0.79}, "electron_density_of_states_mass_mₑ": 0.71, "effective_density_of_conduction_states_at_300_K_per_cm3": 1.5e+19, "conduction_bottom_at": "Γ", "distance_to_the_next_conduction_band_eV": 1.29, "hole_mass_mₑ": 4.0, "hole_masses_by_direction_mₑ": {"along b": 1.5, "at 2° from a": 15, "at 2° from the normal to the ab plane": "over 50"}, "hole_density_of_states_mass_mₑ": 7.7, "effective_density_of_valence_states_at_300_K_per_cm3": 5.4e+20, "valence_top_at": "Γ", "distance_to_the_next_valence_band_eV": 0.07}, "ground_state": {"method": "r²SCAN", "program": "dft", "energy_above_hull_meV_per_atom": 0, "magnetic_order": "none"}, "notes_on_the_results": {"notes": ["Holes, whose edge lies at Γ: 1.48 mₑ along b, 15.1 at 2° from a and 71 at 2° from the normal to the ab plane, with a harmonic mean of 3.96. Their density-of-states mass, with all bands and valleys, is 7.71 mₑ. At the edge's own wavevector, the next band lies 0.15 eV lower. Among the states within 0.1 eV of the edge, that vertical distance falls to about 0.07 eV.", "The remaining notes are on the crystal's structure and ground state.", "Learned potentials relaxed some other structures of this formula and put them higher, and DFT didn't calculate them, so one may still be lower."]}, "run_times": {"this_property": ["r²SCAN single point with band energies, 5 runs (5 atoms, 96 k-points): from 7 s (bands at 256 k-points) to 9 s (bands at 320 k-points) on 4 vCPUs, summing to 42 s.", "BoltzTraP2, band interpolation and Boltzmann transport (5 atoms, 3 bands, 681 irreducible k-points): 12 s on 4 vCPUs (AMD EPYC).", "Together these used 3.6 vCPU-minutes."]}}